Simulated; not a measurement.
{"formula": "La6Pd5Pt", "space_group": "Immm", "property": "plasma frequency and Fermi velocity", "method": {"name": "r²SCAN", "program": "The DFT code and BoltzTraP2 26.3.1", "known_error": "In our tests on 28 metals, its plasma frequencies missed the measured ones by 13% in the median and were mostly too high, most of all in the magnets Fe and FeSn, at 1.7 and 2.6 times the measured."}, "notes": ["BoltzTraP2 interpolated the bands from 2236 irreducible k-points. The sums over the Fermi surface are at 300 K, without spin–orbit coupling. The plasma frequency is Drude's, unscreened. All electrons are taken to have one mean free path λ, which isn't calculated. Correlations that make electrons heavier are left out."], "structure": {"cell": {"a": 5.177, "b": 7.334, "c": 15.588}, "sites": [["La", "4g", 0, 0.2546, 0], ["La", "8l", 0, 0.2476, 0.3353], ["Pd", "2b", 0, 0.5, 0.5], ["Pd", "4i", 0, 0, 0.1651], ["Pd", "4j", 0.5, 0, 0.3259], ["Pt", "2c", 0.5, 0.5, 0]], "relaxed_in": "r²SCAN", "starting_structure": "a calculated one from the Alexandria database"}, "values": {"plasma_frequency_eV": 4.86, "rms_fermi_velocity_1e5_m_per_s": 5.41, "resistivity_times_mean_free_path_1e-16_ohm_m2": 11.9, "lowest_plasma_frequency_eV": 4.73, "highest_plasma_frequency_eV": 4.97, "resistivity_times_mean_free_path_along_best_axis_1e-16_ohm_m2": 11.3, "resistivity_times_mean_free_path_along_worst_axis_1e-16_ohm_m2": 12.6}, "ground_state": {"method": "r²SCAN", "program": "dft", "energy_above_hull_meV_per_atom": 83, "magnetic_order": "none"}, "notes_on_the_results": {"notes": ["The plasma frequency is 4.97 eV along b, 4.87 along a and 4.73 along c, with a root mean square of 4.86. On their own k-mesh, these sums have 0.76 states per eV and atom at the Fermi level.", "The resistivity times λ is 11.3 × 10⁻¹⁶ Ω m² along b, 11.9 along a and 12.6 along c, with a harmonic mean of 11.9."]}, "run_times": {"this_property": ["r²SCAN single point with band energies, 11 runs (12 atoms, 144 k-points): from 14 s (bands at 50 k-points) to 1.8 min (bands at 745 k-points) on 16 vCPUs (Intel Xeon), summing to 11 min.", "BoltzTraP2, band interpolation and Boltzmann transport, 5 runs (12 atoms, 9 bands): from 3 s (50 irreducible k-points) to 29 s (2,236 irreducible k-points) on 4 vCPUs (AMD EPYC), summing to 52 s.", "Together these used 3.0 vCPU-hours."]}}